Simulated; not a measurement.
{"formula": "NiPdCuGa", "space_group": "F-43m", "property": "plasma frequency and Fermi velocity", "method": {"name": "r²SCAN", "program": "The DFT code and BoltzTraP2 26.3.1", "known_error": "In our tests on 28 metals, its plasma frequencies missed the measured ones by 13% in the median and were mostly too high, most of all in the magnets Fe and FeSn, at 1.7 and 2.6 times the measured."}, "notes": ["BoltzTraP2 interpolated the bands from 145 irreducible k-points. The sums over the Fermi surface are at 300 K, without spin–orbit coupling. The plasma frequency is Drude's, unscreened. All electrons are taken to have one mean free path λ, which isn't calculated. Correlations that make electrons heavier are left out."], "structure": {"cell": {"a": 5.864}, "sites": [["Ni", "4a", 0, 0, 0], ["Pd", "4b", 0.5, 0.5, 0.5], ["Cu", "4c", 0.25, 0.25, 0.25], ["Ga", "4d", 0.75, 0.75, 0.75]], "relaxed_in": "r²SCAN", "starting_structure": "a calculated one from the Alexandria database"}, "values": {"plasma_frequency_eV": 6.55, "rms_fermi_velocity_1e5_m_per_s": 6.37, "resistivity_times_mean_free_path_1e-16_ohm_m2": 7.74}, "ground_state": {"method": "r²SCAN", "program": "dft", "energy_above_hull_meV_per_atom": 66, "magnetic_order": "none"}, "notes_on_the_results": {"notes": ["On their own k-mesh, these sums have 0.51 states per eV and atom at the Fermi level."]}, "run_times": {"this_property": ["r²SCAN single point with band energies, 3 runs (4 atoms, 1,024 k-points): from 11 s (bands at 56 k-points) to 26 s (bands at 320 k-points) on 4 vCPUs (Intel Xeon), summing to 53 s.", "BoltzTraP2, band interpolation and Boltzmann transport, 2 runs (4 atoms, 3 bands): 8 s (56 irreducible k-points) and 9 s (145 irreducible k-points) on 4 vCPUs (Intel Xeon).", "Together these used 4.7 vCPU-minutes."]}}